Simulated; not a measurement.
{"formula": "MnPtSbO6", "space_group": "C2/c", "property": "orbital make-up of the electronic states", "method": {"name": "r²SCAN+U (U = 1.7 eV on Mn), with Löwdin's projections of the states", "program": "our DFT code", "known_error": "In our tests on eleven compounds of Cr to Ni, VASP's U, which acts on other orbitals than our DFT code's, gave the d states 1 to 9 points more of the valence edge, in one made the lowest empty state another band's, and moved the d states' centre up by up to 0.4 eV and the anion's p down by up to 0.6 in the five where those were compared, while another choice of orbitals often changes a share by 10 to 60% of itself."}, "notes": ["Our DFT code projects the states on free atoms' orbitals, made orthogonal by Löwdin's method, and our own script averages over energy, so counts and shares are approximate.", "A shell's centre is the mean energy of the middle 80% of its filled states, over all its element's atoms, and its marks are the means around their 10% and 90% points. Its count includes its share of the bonds, so a formally empty shell has one too.", "What a shell has below the lowest energy that is counted, as in the 2s bands of N, O and F, is left out, so its count can be short.", "Energies are from the valence-band top, and states are counted down to −12 eV, or −17 for Sb 5s. A shell may have gaps between its marks, so its centre is a mean and needn't be a level. Weight in a distant band can pull a mark far out, and the centre too.", "The U lowers the filled states of the shell that it acts on and raises the empty ones, so these figures depend on its size.", "The shares of the highest filled and the lowest empty state are means over any states that are degenerate with them. Those within 0.3 eV can differ, since a flatter band nearby can outweigh that state.", "The rest of the states lies in shells that aren't named, such as most elements' outer s, or in no orbital, as between the atoms. Most metals' empty p shells aren't projected on, so their neighbours' counts and shares take in part of that weight.", "These states are calculated without spin–orbit coupling, which would split Pt 5d and Sb 5p.", "The remaining notes are on the crystal's structure and ground state.", "In our tests on oxides, the gap in r²SCAN with a U missed measured ones by 0.5 eV on average, and was about as often too wide as too narrow.", "r²SCAN+U can choose the wrong magnetic order, or give one to a crystal that really has none.", "With a U, an order of the d orbitals can distort a crystal far more than it really does."], "caution": "The crystal's structure or ground state is in some doubt; see the notes after the results.", "structure": {"cell": {"a": 5.242, "b": 8.72, "c": 8.745, "beta": 93.46}, "sites": [["Mn", "4a", 0, 0, 0], ["Pt", "4e", 0, 0.3287, 0.25], ["Sb", "4e", 0, 0.6634, 0.25], ["O", "8f", 0.1462, 0.4972, 0.1301], ["O", "8f", 0.1621, 0.1733, 0.6288], ["O", "8f", 0.1649, 0.1652, 0.1247]], "relaxed_in": "r²SCAN+U (U = 1.7 eV on Mn)", "starting_structure": "a calculated one from the Alexandria database"}, "values": {"filled_shells": {"Mn 3d": {"electrons_per_atom": 4.9, "centre_eV": -4.01, "lower_mark_eV": -6.2, "upper_mark_eV": -1.4}, "Pt 5d": {"electrons_per_atom": 7.6, "centre_eV": -4.08, "lower_mark_eV": -7.1, "upper_mark_eV": -0.7}, "Sb 5s": {"electrons_per_atom": 0.7, "centre_eV": -8.69, "lower_mark_eV": -9.4, "upper_mark_eV": -3.7}, "Sb 5p": {"electrons_per_atom": 1.0, "centre_eV": -5.86, "lower_mark_eV": -7.4, "upper_mark_eV": -2.8}, "O 2p": {"electrons_per_atom": 5.0, "centre_eV": -3.83, "lower_mark_eV": -7.1, "upper_mark_eV": -1.0}}, "shares_within_0.3_eV_of_the_valence_band_top_percent": {"O 2p": 66, "Pt 5d": 26, "Mn 3d": 5, "the rest": 2}, "shares_within_0.3_eV_of_the_conduction_band_bottom_percent": {"Mn 3d": 44, "O 2p": 36, "Pt 5d": 9, "Sb 5s": 2, "Sb 5p": 2, "the rest": 8}, "shares_of_the_highest_filled_state_percent": {"O 2p": 68, "Pt 5d": 27, "Mn 3d": 3, "the rest": 2}, "shares_of_the_lowest_empty_state_percent": {"Mn 3d": 51, "O 2p": 30, "Pt 5d": 6, "Sb 5p": 2, "Sb 5s": 1, "the rest": 9}, "other_spins_edge_below_the_valence_band_top_eV": 0.16, "other_spins_edge_above_the_conduction_band_bottom_eV": 2.02, "top_and_bottom_have_opposite_spins": false}, "ground_state": {"method": "r²SCAN+U", "program": "our DFT code", "energy_above_hull_meV_per_atom": 86, "magnetic_order": "ferromagnetic"}, "notes_on_the_results": {"notes": ["The remaining notes are on the crystal's structure and ground state.", "The crystal's relaxation began in space group P-31c with 18 atoms in the primitive cell, and didn't keep that symmetry.", "Another structure of this formula, one built by analogy with a form of PtCrSbO₆, in space group Pc, lies 69 meV per atom below the crystal.", "The electrons with a U may settle in several states, and this is the lowest that a search found in this cell."]}, "run_times": {"this_property": ["Our DFT code, r²SCAN+U single point with density of states (36 atoms, 112 k-points, 539-point k-mesh for the density of states, spin-polarised): 14 min on 16 vCPUs (AMD EPYC)."]}}